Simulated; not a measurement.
{"conductor": "TaP (TaAs type)", "space_group": "I4_1md (109)", "shape": "a free-standing (001) film whose faces are the two unlike sides of one cut, with the upper ending in Ta", "atoms_in_the_bare_cut's_repeat": "Ta8P8", "nominal_thickness_nm_at_r²SCAN's_lattice": 2.28, "series": ["The (001) films of TaP (TaAs type) whose faces are the two unlike sides of one cut, with the upper ending in Ta"], "about": "The ballistic conductance counts the channels that are open along the current, with the atoms at rest. It's the most that this perfect periodic structure could pass, with ideal contacts, and isn't a resistivity: a real line conducts far less once it's longer than a mean free path, and roughness can scatter its surface's states most.", "method": "Plane-wave PAW DFT in VASP, in r²SCAN, PBEsol, RPBE and PBEsol+SOC, at 450 eV, with the datasets P and Ta_pv, about 15 Å of vacuum and no dipole correction. The structure is r²SCAN's, and in PBEsol and RPBE it's scaled evenly to that method's own bulk volume, without being relaxed again. PBEsol+SOC adds spin–orbit coupling to PBEsol's converged potential, without further self-consistency. The self-consistent run, which gives the work function, has a Gaussian smearing of 0.06 eV, and k-points that span 60 Å or more. In its fixed potential we took the bands and their slopes at 324 k-points in r²SCAN. Our own script then continued each level linearly across its cell of that mesh, found the chemical potential at 300 K, and averaged the number of open channels over the electrons' energies. The bulk's values are calculated likewise, along the same direction, with our tests' finer mesh and shorter step, which may still leave them a few per cent too high. The nominal thickness is that of a layer that holds the conductor's atoms at the bulk's mean volume for an atom. The excess energy is at 0 K, over as much of the bulk crystal as its atoms make. 1 fΩ m² is 10⁻¹⁵ Ω m², and one quantum is 77.5 µS.", "structure_found_by": "It's a flat cut through the crystal. It keeps r²SCAN's bulk lattice along its plane, in the shortest repeat. PBEsol relaxed all its atoms, both as cut and from a shaken start with no symmetry. The shaken one ended no lower, to within 6 meV, so r²SCAN then relaxed the other. Longer repeats and other packings weren't searched, so it needn't be the lowest form, and a real film might reconstruct or break up. r²SCAN's relaxation has 0.1 eV of smearing, and k-points that span 40 Å or more. With those it also tried a start with parallel moments and one with mixed signs. The cell is 0.050 eV lower with moments, so it was relaxed again with them, and the other methods start from those. Each method's final run also started from larger moments, whose state is taken, with no further relaxation, if it's over 3 meV lower. Another magnetic order may be lower still.", "tests": "Our sums gave free electrons' exact conductance within 1% in one, two and three dimensions, but they can miscount at a node or a small gap, usually upwards, unless the mesh there is very fine. Several metals' bulk conductances are within about 1% of those that a second code, our DFT code, gave by another method, and CoSi's and CuAl2's within 3%. A finer mesh moved most tested bulks' by at most about 1%. In seven films, of Cu, Ru, Mo, NiAl, MoP, CoSi and NbAs, a cutoff of 600 eV, 5 Å more vacuum, denser k-points or a finer mesh for the bands moved r²SCAN's conductance by at most 1.1%, its excess energy by 0.4% and its work function by 0.03 eV (0.7%). ", "lab_check": "The conductance hasn't been checked against measurements. The work functions missed our check, on 24 clean faces of ten elements, in films of 1.5 nm or more, against Derry, Kern and Worth's recommended values (as arXiv:1902.07811 quotes them). On average r²SCAN's were 0.28 eV (5.9%) off, PBEsol's 0.20 eV (4.2%) and RPBE's 0.41 eV (8.7%), mostly too low, where our mark was 5%. Their changes between faces were 38 to 43% off, against a mark of 35%, though about 89% had the right sign.", "doubts": ["Some of these results are doubtful; see the notes after them."], "results": {"r²SCAN": {"ballistic_conductance_along": {"[100]": {"in_quanta_of_2e2_over_h_per_nm_of_width": 8.01, "per_area_of_the_cross_section_per_fOhm_m2": 0.272, "the_bulk's_per_fOhm_m2": 0.0484, "over_the_bulk's": 5.63, "quanta_with_the_chemical_potential_shifted_by_eV": {"-0.2": 10.9, "-0.1": 9.76, "+0.1": 6.22, "+0.2": 5.72}, "percent_in_the_up_spin": 50, "conductivity_over_the_bulk's_if_all_states_had_one_lifetime": 4.39}, "[010]": {"in_quanta_of_2e2_over_h_per_nm_of_width": 7.21, "per_area_of_the_cross_section_per_fOhm_m2": 0.245, "the_bulk's_per_fOhm_m2": 0.0484, "over_the_bulk's": 5.07, "quanta_with_the_chemical_potential_shifted_by_eV": {"-0.2": 10.0, "-0.1": 8.64, "+0.1": 5.43, "+0.2": 4.6}, "percent_in_the_up_spin": 51, "conductivity_over_the_bulk's_if_all_states_had_one_lifetime": 3.55}}, "density_of_states_at_the_chemical_potential_per_eV_and_atom_of_the_conductor": 0.259, "the_bulk's_density_of_states": 0.0328, "mean_of_the_two_faces'_work_functions_eV": 4.76, "excess_energy_eV_per_atom": 0.223, "excess_energy_per_nominal_surface_J_m2": 2.59, "moments_in_the_atoms'_spheres_muB": {"least": -0.03, "most": 0.64, "sum": 0.65}}, "PBEsol": {"lengths_scaled_by": 0.994, "ballistic_conductance_along": {"[100]": {"in_quanta_of_2e2_over_h_per_nm_of_width": 11.9, "per_area_of_the_cross_section_per_fOhm_m2": 0.408, "the_bulk's_per_fOhm_m2": 0.0482, "over_the_bulk's": 8.47, "quanta_with_the_chemical_potential_shifted_by_eV": {"-0.2": 13.8, "-0.1": 13.4, "+0.1": 9.9, "+0.2": 7.93}, "conductivity_over_the_bulk's_if_all_states_had_one_lifetime": 6.27}, "[010]": {"in_quanta_of_2e2_over_h_per_nm_of_width": 8.82, "per_area_of_the_cross_section_per_fOhm_m2": 0.302, "the_bulk's_per_fOhm_m2": 0.0482, "over_the_bulk's": 6.26, "quanta_with_the_chemical_potential_shifted_by_eV": {"-0.2": 12.3, "-0.1": 10.6, "+0.1": 7.49, "+0.2": 6.62}, "conductivity_over_the_bulk's_if_all_states_had_one_lifetime": 4.22}}, "density_of_states_at_the_chemical_potential_per_eV_and_atom_of_the_conductor": 0.339, "the_bulk's_density_of_states": 0.0335, "mean_of_the_two_faces'_work_functions_eV": 4.93, "excess_energy_eV_per_atom": 0.234, "excess_energy_per_nominal_surface_J_m2": 2.75, "moments_in_the_atoms'_spheres_muB": "none"}, "RPBE": {"lengths_scaled_by": 1.0073, "ballistic_conductance_along": {"[100]": {"in_quanta_of_2e2_over_h_per_nm_of_width": 8.68, "per_area_of_the_cross_section_per_fOhm_m2": 0.293, "the_bulk's_per_fOhm_m2": 0.0478, "over_the_bulk's": 6.13, "quanta_with_the_chemical_potential_shifted_by_eV": {"-0.2": 12.7, "-0.1": 10.7, "+0.1": 7.64, "+0.2": 6.59}, "percent_in_the_up_spin": 53, "conductivity_over_the_bulk's_if_all_states_had_one_lifetime": 4.85}, "[010]": {"in_quanta_of_2e2_over_h_per_nm_of_width": 8.06, "per_area_of_the_cross_section_per_fOhm_m2": 0.272, "the_bulk's_per_fOhm_m2": 0.0478, "over_the_bulk's": 5.7, "quanta_with_the_chemical_potential_shifted_by_eV": {"-0.2": 10.5, "-0.1": 9.6, "+0.1": 6.61, "+0.2": 5.02}, "percent_in_the_up_spin": 55, "conductivity_over_the_bulk's_if_all_states_had_one_lifetime": 4.07}}, "density_of_states_at_the_chemical_potential_per_eV_and_atom_of_the_conductor": 0.286, "the_bulk's_density_of_states": 0.036, "mean_of_the_two_faces'_work_functions_eV": 4.59, "excess_energy_eV_per_atom": 0.199, "excess_energy_per_nominal_surface_J_m2": 2.27, "moments_in_the_atoms'_spheres_muB": {"least": -0.02, "most": 0.48, "sum": 0.48}}, "PBEsol+SOC": {"lengths_scaled_by": 0.994, "ballistic_conductance_along": {"[100]": {"in_quanta_of_2e2_over_h_per_nm_of_width": 10.8, "per_area_of_the_cross_section_per_fOhm_m2": 0.368, "the_bulk's_per_fOhm_m2": 0.0333, "over_the_bulk's": 11.0, "quanta_with_the_chemical_potential_shifted_by_eV": {"-0.2": 12.3, "-0.1": 11.9, "+0.1": 9.17, "+0.2": 7.05}, "conductivity_over_the_bulk's_if_all_states_had_one_lifetime": 9.83}, "[010]": {"in_quanta_of_2e2_over_h_per_nm_of_width": 8.3, "per_area_of_the_cross_section_per_fOhm_m2": 0.284, "the_bulk's_per_fOhm_m2": 0.0333, "over_the_bulk's": 8.53, "quanta_with_the_chemical_potential_shifted_by_eV": {"-0.2": 11.2, "-0.1": 9.57, "+0.1": 7.08, "+0.2": 5.73}, "conductivity_over_the_bulk's_if_all_states_had_one_lifetime": 6.88}}, "density_of_states_at_the_chemical_potential_per_eV_and_atom_of_the_conductor": 0.355, "the_bulk's_density_of_states": 0.0335}}, "agreement_on_the_conductance_per_area": {"[100]": {"range_across_methods_as_percent_of_their_mean": 40, "it_is": "above the bulk's in every method"}, "[010]": {"range_across_methods_as_percent_of_their_mean": 21, "it_is": "above the bulk's in every method"}}, "inside_the_film": {"about": "In r²SCAN. The shares of the conductance along [100] weigh each state by its projections on the atoms' spheres, which favour d orbitals.", "layers": 16, "spacings_of_the_top_layers_in_the_bulk_and_here_A": [[0.949, 0.764], [1.901, 1.934], [0.949, 0.956]], "percent_of_the_conductance_by_layer_from_the_top": [["Ta", 29.7], ["P", 1.2], ["Ta", 13.1], ["P", 0.9], ["Ta", 8.4], ["P", 0.6], ["Ta", 4.9], ["P", 0.5], ["Ta", 4.9], ["P", 0.6], ["Ta", 5.1], ["P", 1.4], ["Ta", 8.2], ["P", 1.6], ["Ta", 11.5], ["P", 7.2]]}, "structure_in_r²SCAN": {"repeat_A": [[3.3248, 0.0, 0.0], [0.0, 3.3248, 0.0]], "currents'_directions": {"[100]": [1.0, 0.0, 0.0], "[010]": [0.0, -1.0, 0.0]}, "atoms_A": [["P", 1.662, 0.0, 7.466], ["Ta", 0.0, 1.662, 8.429], ["P", 0.0, 0.0, 10.34], ["Ta", 1.662, 1.662, 11.307], ["P", 0.0, 1.662, 13.207], ["Ta", 1.662, 0.0, 14.164], ["P", 1.662, 1.662, 16.065], ["Ta", 0.0, 0.0, 17.017], ["P", 1.662, 0.0, 18.917], ["Ta", 0.0, 1.662, 19.867], ["P", 0.0, 0.0, 21.765], ["Ta", 1.662, 1.662, 22.715], ["P", 0.0, 1.662, 24.61], ["Ta", 1.662, 0.0, 25.566], ["P", 1.662, 1.662, 27.5], ["Ta", 0.0, 0.0, 28.264]], "their_moments_muB": [0.0, 0.0, 0.0, 0.0, 0.0, 0.0, 0.0, 0.0, 0.0, 0.0, 0.0, 0.02, 0.0, 0.02, -0.03, 0.64]}, "notes_on_the_results": {"doubts": ["It has moments in r²SCAN, unlike the bulk in these runs. r²SCAN tends to overestimate a metal's moments, so they may be too large or spurious.", "The methods differ by over half on the largest moment, which is part of their spread."]}, "run_times": ["r²SCAN relaxation of a bulk crystal, in VASP, 2 runs (4 atoms): 54 to 181 s each on 16 vCPUs (AMD EPYC, Intel Xeon).", "r²SCAN bands of a bulk crystal, in VASP (4 atoms): 4,726 s on 32 vCPUs (Intel Xeon).", "PBEsol relaxation of a bulk crystal, in VASP, 2 runs (4 atoms): 17 to 97 s each on 16 vCPUs (AMD EPYC).", "PBEsol bands of a bulk crystal, in VASP (4 atoms): 1,688 s on 32 vCPUs (Intel Xeon).", "RPBE relaxation of a bulk crystal, in VASP, 2 runs (4 atoms): 16 to 93 s each on 16 vCPUs (AMD EPYC, Intel Xeon).", "RPBE bands of a bulk crystal, in VASP (4 atoms): 1,651 s on 32 vCPUs (Intel Xeon).", "PBEsol bands with spin–orbit coupling of a bulk crystal, in VASP (4 atoms): 15,539 s on 32 vCPUs (Intel Xeon).", "PBEsol relaxation of a film, in VASP, 2 runs (16 atoms): 725 to 1,603 s each on 16 vCPUs (AMD EPYC, Intel Xeon).", "r²SCAN relaxation of a film, in VASP, 2 runs (16 atoms): 2,286 to 2,790 s each on 16 vCPUs (AMD EPYC, Intel Xeon).", "r²SCAN single point of a film, in VASP, 3 runs (16 atoms): 3,131 to 5,263 s each on 16 vCPUs (AMD EPYC, Intel Xeon).", "r²SCAN bands of a film, in VASP (16 atoms): 12,898 s on 16 vCPUs (Intel Xeon).", "r²SCAN single point of a bulk crystal, in VASP (4 atoms): 94 s on 16 vCPUs (AMD EPYC).", "PBEsol bands of a film, in VASP (16 atoms): 4,184 s on 16 vCPUs (AMD EPYC).", "PBEsol single point of a film, in VASP (16 atoms): 2,030 s on 16 vCPUs (AMD EPYC).", "PBEsol single point of a bulk crystal, in VASP (4 atoms): 56 s on 16 vCPUs (Intel Xeon).", "RPBE bands of a film, in VASP (16 atoms): 3,753 s on 16 vCPUs (AMD EPYC).", "RPBE single point of a film, in VASP (16 atoms): 987 s on 16 vCPUs (Intel Xeon).", "RPBE single point of a bulk crystal, in VASP (4 atoms): 102 s on 16 vCPUs (AMD EPYC).", "PBEsol bands with spin–orbit coupling of a film, in VASP (16 atoms): 6,577 s on 16 vCPUs (AMD EPYC)."]}